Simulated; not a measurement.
{"formula": "Ca2Mn3CuGe4", "space_group": "P-4m2", "property": "band gap", "method": {"name": "HSE06, without phonons or spin–orbit coupling", "program": "dft", "known_error": "In our tests HSE06 closed several narrow gaps, of up to 0.3 eV, and an optical one of 0.75 eV. A zero can also be false where the real crystal has a lower symmetry."}, "notes": ["The remaining notes are on the crystal's structure and ground state.", "r²SCAN can give a metal moments that are too large, or that the real one lacks, and can choose the wrong order."], "structure": {"cell": {"a": 4.166, "c": 10.684}, "sites": [["Ca", "2g", 0, 0.5, 0.2546], ["Mn", "1a", 0, 0, 0], ["Mn", "1b", 0.5, 0.5, 0], ["Mn", "1c", 0.5, 0.5, 0.5], ["Cu", "1d", 0, 0, 0.5], ["Ge", "2g", 0, 0.5, 0.6274], ["Ge", "2g", 0, 0.5, 0.8641]], "relaxed_in": "r²SCAN", "starting_structure": "a calculated one, made by putting other elements into a structure from the Materials Project or the Crystallography Open Database and relaxing it with the learned potential PET-OMat"}, "values": {"band_gap_eV": 0.0}, "ground_state": {"method": "r²SCAN", "program": "dft", "energy_above_hull_meV_per_atom": 6, "band_gap_eV": 0.0, "magnetic_order": "ferrimagnetic"}, "notes_on_the_results": {"notes": ["Neither spin has a gap at the Fermi level in HSE06."]}, "run_times": {"this_property": ["HSE06 single point with band energies (10 atoms, 147 k-points, bands at 8 k-points, spin-polarised): 1.7 min on 16 vCPUs (AMD EPYC).", "HSE06 single point (10 atoms, 147 k-points, spin-polarised): 61 s on 16 vCPUs (AMD EPYC).", "Together these used 44 vCPU-minutes."]}}